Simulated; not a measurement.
{"formula": "ScTiCo", "space_group": "P4/nmm", "property": "orbital make-up of the electronic states", "method": {"name": "r²SCAN, with Löwdin's projections of the states", "program": "our DFT code", "known_error": "In our tests on 61 crystals, our DFT code and VASP agreed within 0.05 eV on a centre and 1 point on a share nine times in ten, but another choice of orbitals often changes a share by 10 to 60% of itself, and typically moves a centre by 0.1 eV, or by 0.3 for an early metal's d and 0.7 for a metal's p."}, "notes": ["Our DFT code projects the states on free atoms' orbitals, made orthogonal by Löwdin's method, and our own script averages over energy, so counts and shares are approximate.", "A shell's centre is the mean energy of the middle 80% of its filled states, over all its element's atoms, and its marks are the means around their 10% and 90% points. Its count includes its share of the bonds, so a formally empty shell has one too.", "Energies are from the Fermi level, and states are counted down to −12 eV, or −17 for Sc 3d and Ti 3d. A shell may have gaps between its marks, so its centre is a mean and needn't be a level. Weight in a distant band can pull a mark far out, and the centre too.", "Densities of states are of both spins, and are converged to about 5%, except beside narrow peaks and in dips. Those at the Fermi level are averaged over about 0.1 eV, so beside a steep edge they take in its tail.", "The rest of the states lies in shells that aren't named, such as most elements' outer s, or in no orbital, as between the atoms. Most metals' empty p shells aren't projected on, so their neighbours' counts and shares take in part of that weight.", "The d shell of Sc is wide enough to take in part of the neighbours' states, so its weight in the filled states and at the Fermi level can be too high.", "The remaining notes are on the crystal's structure and ground state.", "r²SCAN puts the magnetic metals Cr, Fe and Co too low in energy beside many of their compounds, so one that has been made can seem unstable, most of all where that element is among its competing phases."], "structure": {"origin_choice": 2, "cell": {"a": 4.127, "c": 5.992}, "sites": [["Sc", "2c", 0.25, 0.25, 0.3712], ["Ti", "2a", 0.75, 0.25, 0], ["Co", "2c", 0.25, 0.25, 0.7935]], "relaxed_in": "r²SCAN", "starting_structure": "a calculated one from the Alexandria database"}, "values": {"filled_shells": {"Sc 3d": {"electrons_per_atom": 1.8, "centre_eV": -1.38, "lower_mark_eV": -3.0, "upper_mark_eV": -0.1}, "Ti 3d": {"electrons_per_atom": 3.0, "centre_eV": -1.7, "lower_mark_eV": -3.0, "upper_mark_eV": -0.2}, "Co 3d": {"electrons_per_atom": 8.0, "centre_eV": -1.77, "lower_mark_eV": -2.6, "upper_mark_eV": -1.0}}, "states_at_the_fermi_level_per_eV_per_atom": 1.39, "mean_states_per_eV_per_atom_in_ranges_from_the_fermi_level": {"−1.5 to 0 eV": 1.22, "−0.3 to 0 eV": 1.56, "0 to 0.3 eV": 1.14, "0 to 1.5 eV": 0.89}, "shares_at_the_fermi_level_percent": {"Sc 3d": 34, "Ti 3d": 29, "Co 3d": 16, "the rest": 21}, "states_at_the_fermi_level_per_eV_per_atom_of_its_element": {"Sc 3d": 1.41, "Ti 3d": 1.23, "Co 3d": 0.67}}, "ground_state": {"method": "r²SCAN", "program": "our DFT code", "energy_above_hull_meV_per_atom": 140, "magnetic_order": "none"}, "notes_on_the_results": {"notes": ["Within 1.5 eV of the Fermi level the density of states, per eV and atom and averaged over about 0.1 eV, is highest (3.01) at the lower end of that range. Within 1.5 eV of the Fermi level it is lowest (0.24) at +0.85 eV.", "The remaining notes are on the crystal's structure and ground state.", "Another structure of this formula, one from our own calculations in space group Pnma, lies 80 meV per atom below the crystal."]}, "run_times": {"this_property": ["Our DFT code, r²SCAN single point with density of states (6 atoms, 486 k-points, 2,816-point k-mesh for the density of states): 55 s on 4 vCPUs (Intel Xeon)."]}}